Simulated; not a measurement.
{"formula": "Na3Nd2ErS6", "space_group": "C2/m", "property": "electric field gradients and quadrupole couplings", "method": {"name": "r²SCAN", "program": "our DFT code", "known_error": "In our tests on 74 crystals, 83 quadrupole couplings of various elements lay typically 10% from the measured ones, and within 25% four times in five, though small ones can be far off."}, "notes": ["The gradients are for atoms at rest. Vzz is the tensor's principal value of largest size. A coupling is the size of eQVzz/h, for the isotope's tabulated quadrupole moment Q (Stone, IAEA, INDC(NDS)-0833, 2021). A site's number counts its element's sites in the structure's order.", "Any hyperfine field from the 4f moments of Nd and Er is left out.", "The remaining notes are on the crystal's structure and ground state.", "Nd and Er are calculated as trivalent, with their 4f electrons held in the core, so those moments and levels are left out. Their PAW files are pslibrary's, regenerated with an added f projector that was set by agreement with VASP.", "The gap in r²SCAN is usually too narrow, but the 4f levels that are left out, above all Pr's and Tb's, can really lie inside a wide gap, and make the real one narrower still."], "values": {"sites": {"Na1": {"Vzz_1e21_V_per_m2": 0.33, "asymmetry": 0.63, "Vzz_axis": "towards a neighbouring S", "isotope": "23Na", "quadrupole_coupling_size_MHz": 0.827, "highest_NQR_line_MHz": 0.44}, "Na2": {"Vzz_1e21_V_per_m2": -0.186, "asymmetry": 0.06, "Vzz_axis": "at 14° to its shortest bond (to S)", "isotope": "23Na", "quadrupole_coupling_size_MHz": 0.467, "highest_NQR_line_MHz": 0.233}, "Nd": {"Vzz_1e21_V_per_m2": null}, "Er": {"Vzz_1e21_V_per_m2": null}, "S1": {"Vzz_1e21_V_per_m2": 0.57, "asymmetry": 0.33, "isotope": "33S", "quadrupole_coupling_size_MHz": 0.959, "highest_NQR_line_MHz": 0.488}, "S2": {"Vzz_1e21_V_per_m2": 0.58, "asymmetry": 0.05, "isotope": "33S", "quadrupole_coupling_size_MHz": 0.981, "highest_NQR_line_MHz": 0.491}}}, "structure": {"cell": {"a": 7.034, "b": 12.184, "c": 7.04, "beta": 109.48}, "sites": [["Na", "2a", 0, 0, 0], ["Na", "4g", 0, 0.3336, 0], ["Nd", "4h", 0, 0.1666, 0.5], ["Er", "2d", 0, 0.5, 0.5], ["S", "4i", 0.255, 0, 0.731], ["S", "8j", 0.2387, 0.3388, 0.7326]], "relaxed_in": "r²SCAN", "starting_structure": "a calculated one from the Alexandria database"}, "ground_state": {"method": "r²SCAN", "program": "our DFT code", "energy_above_hull_meV_per_atom": 6, "magnetic_order_without_4f_moments": "none"}, "notes_on_the_results": {"notes": ["In 10²¹ V/m², Vzz comes out as +4.04 (asymmetry 0.07) at Nd and +1.52 (asymmetry 0.55) at Er. That isn't given as a value, since the 4f electrons are frozen as a round shell, which leaves out their own gradient."]}, "run_times": {"this_property": ["Our DFT code, r²SCAN single point with electric field gradients (12 atoms, 135 k-points): 29 s on 4 vCPUs (Intel Xeon)."]}}